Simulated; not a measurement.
{"title": "A matched pair for the selective deposition of HfO₂: Hf(NEtMe)₄, with no inhibitor, on Cu(111) and on hydroxylated cristobalite", "precursor": "Hf(NEtMe)₄ [tetrakis(ethylmethylamido)hafnium]", "series": ["Selective deposition: each precursor, with no inhibitor, on two surfaces. The first is bare Cu(111), and the second is α-cristobalite SiO₂(101) with 4.9 single silanols per nm²", "Selective deposition: Hf(NEtMe)₄ [tetrakis(ethylmethylamido)hafnium], with no inhibitor, on two surfaces. The first is bare Cu(111), and the second is each member in turn"], "method": "Plane-wave PAW DFT, on periodic slabs. Learned potentials quenched any glass and proposed the poses and paths, and r²SCAN+rVV10 refined the lowest, so it gives the structures, bond lengths and charges. The other functionals' energies are single points on those structures, with hybrids only where the slab has a gap. A lower pose or path may exist, and only a few sorts of first reaction were searched.", "known_errors": "Such calculations failed our test of whether they predict a measured selectivity. A kinetic rule, which we fixed beforehand, turned their energies into a call of growth on one surface, on the other, or with no selectivity. It was right for 22 of 50 published cases (44%), where always saying “no selectivity” is right for 25. Of the 25 selective cases it got 6 and had 3 backwards, and it called 9 of the other 25 selective. Where all the functionals agreed it was right for 19 of 38. On 24 further cases it got 11, as does that same guess. This tests the slabs, the energies and that rule together, and says nothing of any one energy's accuracy. The simpler comparisons of rates that are given here weren't tested themselves, and neither they nor the methods' agreement should be read as a forecast of whether or where a film grows. Each surface is one small, ideal patch, which is taken to stay as it is. A rate is that of the most reactive site that was found, however scarce, so a face with few such sites can seem as reactive as one with many. Steps, grain boundaries, dirt, later reactions, the precursor's decomposition in the gas and the growth of nuclei are left out, so a ratio of first steps' rates isn't a film's selectivity. This method's transition states missed our check against measurements: r²SCAN+rVV10 put 18 of 19, mostly of small molecules on silicon and metals, lower against the gas than experiments do, and was off by 0.38 eV on average (76% of their mean size, or 3.7 decades in a rate at 250 °C), and rev-vdW-DF2 by 0.30 eV (59%). A second check judged r²SCAN+rVV10's mean errors by pass marks that we fixed beforehand. Its measurements are mostly of small molecules, and its desorptions mostly of weakly bound ones, near 200 K. The 55 free-energy barriers to desorption from metals were 22% off, mostly too high, which passes, but is no better than guessing one value for all (rev-vdW-DF2 was 30% off, mostly too low, and misses). Without Au and Ag r²SCAN+rVV10's error is 32%, which would miss. The 31 on bare oxides and graphite were 18% off, which passes (rev-vdW-DF2 was 29% off, and misses). The 20 prefactors of desorption were 1.5 decades off, mostly too high, which only just passes, but is no better than guessing one value for all. The 16 free-energy barriers to a first reaction on metals were 26% off, mostly too low, which misses (rev-vdW-DF2 was 26% off, mostly too low, and misses). The 14 free-energy barriers to a layer's decomposition on metals were 51% off, mostly too high, which misses, and is no better than guessing one value for all (rev-vdW-DF2 was 50% off, and misses). The worst was four times too high, in a perfect layer that left its fragments no free site, and 3 more layers gave no value. The 10 chances that a precursor reacts at a collision were 4.2 decades off, too high in 8, which misses, and is no better than guessing one value for all (rev-vdW-DF2 was 4.0 decades off, too high in 8, and misses). About half of those references are our estimates from the dose that saturates a face, whereas the calculation is for its best site. The 12 chances that H₂ or CH₄ reacts at a collision with a metal were 1.6 decades off, too high in 12, which passes (rev-vdW-DF2 was 1.0 decades off, too high in 10, and passes). The 43 full layers' densities were 27% off, which misses. On metals the outcome was right for 42 of 43 molecules that react on heating, and 18 of 27 that leave whole, which misses. Another 5 of its slowest cases hadn't ended. No rate was checked for a precursor of Mo, Ru or Hf, on a native oxide, or for any precursor on a layer.", "definitions": "Energies are electronic ones, in eV, with no zero-point term. A binding energy, a top and a reaction energy count from the surface and the molecule apart, and are negative where they lie lower. A reaction's top is its highest saddle, or what stands in for one, and its products may lie higher still. Its barrier is that top above the whole molecule's bound state, as it's given. No barrier was searched between that state and the gas or a path's start, so the desorption barrier is taken as the binding's size. A reaction's values are those of the site where its path was followed, and its product may lie lower at another. A table of the fastest reaction's rates takes each method's own fastest at each temperature. A star marks what is bound to the surface, and ·H a molecule or ligand that has taken up a hydrogen.", "rates": {"about": "Rates are by transition-state theory, from each named method's energies on r²SCAN+rVV10's structures, with a value for each temperature. The spread is the range of the methods' logarithms. rev-vdW-DF2 and optB88-vdW are close kin, so their agreement shows little. Gases are ideal, with their translation, rigid rotation, symmetry number and spin. Calculated vibrations are r²SCAN+rVV10's harmonic ones, of the whole molecule and of the surface's light atoms that it engages. A small imaginary one counts as real, and any under 50 cm⁻¹ is raised to that. Estimated vibrations come from a rule of ours, which turns a gas's rigid motions into soft vibrations and is fitted to calculated ones, so their prefactors are only typical ones. On 919 calculated states, most of them outside that fit, it misses the free energy's thermal part by 12% on average (about 13-fold in a rate at 280 °C), and by far more with bulky ligands, so it's shifted to match a like calculated state where there is one. Every site is taken to cover 0.2 nm², to match the calculated one, to ignore its neighbours and to trap each molecule that strikes it while it's empty. Desorption follows from that by detailed balance. “At once” marks a constant over kT/h, about 10¹³ s⁻¹, where this theory fails and no spread is given. A reaction's rate is how fast an unreacted site is converted for good, if that were its only reaction. A product can fall back until its by-product leaves, or until a further step uses it up, which is assumed to take a second. Only the time that a site spends unreacted is counted, so a rate can exceed that step's. A reaction with no barrier, whose product lies below the bound molecule, is taken straight from the gas, with no wait as that molecule, so its rate is an upper limit. An H atom that splits off an arriving molecule on a metal is assumed not to return. The rate includes the wait for a molecule, so it can't exceed the collisions, and methods that all reach that limit may still differ on the barrier. Tunnelling, other conformers and a weakly bound molecule's free gliding are left out, so the spread isn't the whole error. These are single steps on an ideal face, and not rates of growth.", "celsius": [150, 250, 350], "pressures_Pa": {"precursor": 10}}, "surfaces": {"Cu(111)": {"is": "bare Cu(111)", "work_function_eV": {"r²SCAN+rVV10": 4.94}}, "hydroxylated cristobalite": {"is": "α-cristobalite SiO₂(101) with 4.9 single silanols per nm²", "slab's_band_edges_from_the_vacuum_eV": {"r²SCAN+rVV10": {"highest_filled": -8.31, "lowest_empty": -1.59}, "HSE06-D3(BJ)": {"highest_filled": -9.17, "lowest_empty": -1.4}}}}, "precursor_on_the_clean_surfaces": {"Cu(111)": {"cell": "1.48 nm², 108 atoms before the gas, 3×3 k-points and 510 eV", "whole_molecule": {"held_by": "3 bonds between its Hf and the face's Cu and 2 bonds between its N and the face's Cu", "shortest_distances_Å": {"its Hf to the face's Cu": 3.02, "its N to the face's Cu": 2.22}, "its_most_stretched_bond": "Hf–N, by 4%", "bader_charge_of_the_bound_molecule_e": 0.11, "binding_energy_eV": {"r²SCAN+rVV10": -1.93, "rev-vdW-DF2": -1.32, "optB88-vdW": -1.54, "spread": "0.61 eV (32%)"}, "vibrations": "calculated", "desorption": {"log10_prefactor_per_second_at_250_C": 21.7, "log10_rate_constant_per_second": {"r²SCAN+rVV10": [-0.3, 3.9, 6.7], "rev-vdW-DF2": [6.9, 9.7, 11.6], "optB88-vdW": [4.3, 7.7, 9.9], "spread": [7.2, 5.8, 4.9]}}}, "fastest_reaction_by_r²SCAN+rVV10_at_250_C": {"equation": "Hf(NEtMe)₄ → C₁₂H₃₁HfN₄* + H*, by C–H scission", "doubts": ["Some of these results are doubtful; see the notes after them."], "sort": "scission of one of its C–H bonds", "lengths_at_its_top_Å": {"C–H, parting": 1.64}, "bader_charge_of_the_gas's_atoms_at_its_end_e": 0.3, "barrier_eV": {"r²SCAN+rVV10": 0.6, "rev-vdW-DF2": 0.56, "optB88-vdW": 0.61, "spread": "0.05 eV (8%)"}, "top_eV": {"r²SCAN+rVV10": -1.33, "rev-vdW-DF2": -0.76, "optB88-vdW": -0.93, "spread": "0.57 eV (43%)"}, "reaction_energy_eV": {"r²SCAN+rVV10": -1.64, "rev-vdW-DF2": -1.05, "optB88-vdW": -1.23, "spread": "0.59 eV (36%)"}, "vibrations": "calculated and estimated", "log10_prefactor_per_second_at_250_C": 13.6, "notes_on_the_results": {"doubts": ["By r²SCAN+rVV10 at 250 °C its H could return within a second, so its rate holds only if that H is carried off."]}}, "log10_rate_of_the_fastest_reaction_per_site_per_second": {"r²SCAN+rVV10": [4.1, 4.1, 4.0], "rev-vdW-DF2": [4.1, 3.6, 2.6], "optB88-vdW": [4.1, 4.0, 3.7], "spread": [0.0, 0.5, 1.4]}, "other_reactions": [{"equation": "Hf(NEtMe)₄ → Hf(NEtMe)₃* + NEtMe*", "doubts": ["Some of these results are doubtful; see the notes after them."], "r²SCAN+rVV10": {"top_eV": -1.52, "reaction_energy_eV": -2.09}, "notes_on_the_results": {"doubts": ["At 250 °C its product mostly falls back.", "Its reaction energy is that of a lower form of the product, to which no way was calculated."]}}]}}, "comparison": {"about": "These are calculated steps on ideal slabs, and no forecast of whether or where a film grows, even where the methods agree. A rule that we built on such steps called 22 of 50 published cases of selective deposition rightly (44%), where always saying “no selectivity” gets 25. What follows comes from the same states as the rates above. The precursor's uptake is how often an empty site gains it for at least a second. Where the bound molecule stays that long, every collision is assumed to count, less any that a calculated saddle before that state turns back. Otherwise it's the collisions times the chance of its likeliest reaction that leaves its central atom there. It has a range where a product can fall back or carry that atom off, or where the whole molecule, if it ignored its neighbours, would fill most sites but leaves within a second, as the further step that uses that state up takes a second or no time. Where r²SCAN+rVV10 has a by-product leave within that second, its calculated exit is the further step, and gives no range.", "log10_of_the_precursor's_uptake_on_Cu(111)_over_that_on_hydroxylated cristobalite": {"r²SCAN+rVV10": [0.0, 0.0, 0.0], "rev-vdW-DF2": [0.0, -0.4, -1.5], "optB88-vdW": [0.0, 0.0, -0.3], "spread": [0.0, 0.4, 1.5]}, "at_250_C": "By r²SCAN+rVV10, on Cu(111) the precursor is taken up by reacting (Hf(NEtMe)₄ → C₁₂H₃₁HfN₄* + H*, by C–H scission), at about 10^4 s⁻¹. On Cu(111) that holds only if the H that it loses doesn't return. On hydroxylated cristobalite the precursor is taken up by reacting (O–H* + Hf(NEtMe)₄ → O–Hf(NEtMe)₃* + HNEtMe), at about 10^4 s⁻¹. On hydroxylated cristobalite DFT didn't search for a barrier on the way to that path's start, so the rate may be too high. Its calculated uptake is within tenfold on the two by all 3 methods. It's over 1 s⁻¹ on both by all 3 methods."}}